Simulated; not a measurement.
{"formula": "Ba4TiP4", "space_group": "P-43n", "property": "surface energy and band edges", "of": {"face": "(1 0 0)", "terminations": ["Ba4P2, with 2 Ba at 0.17 Å and 2 P at 0.51 Å beneath it as cut", "Ti, with Ba4P2 at 1.32 Å, 2 Ba at 1.49 Å, 6 P at 1.89 Å, 2 Ba at 2.09 Å, 3 Ti at 3.29 Å, 2 Ba at 4.49 Å, 6 P at 4.69 Å, 2 Ba at 5.09 Å, Ba4P2 at 5.26 Å, Ti at 6.58 Å, Ba4P2 at 7.91 Å, 2 Ba at 8.08 Å and 6 P at 8.47 Å beneath it as cut"]}, "method": {"name": "r²SCAN+rVV10 on a slab", "program": "dft"}, "notes": ["The cut breaks 9.2 Ba–P (3.27 to 3.48 Å) and 1.2 Ti–P (2.40 Å) bonds per nm², for the two new faces together.", "The slab's two sides differ, so its energy and stress are their means, and any pair of numbers is in the order of the terminations.", "The slab is bare and stoichiometric. A learned potential (PET-OMat) chose its cut.", "The remaining notes are on the crystal's structure and ground state.", "The gap in r²SCAN+rVV10 is typically 20 to 30% too narrow, by our tests."], "caution": "Some of these results are doubtful; see the notes after them.", "values": {"mean_surface_energy_J_per_m2": null, "ionisation_energy_eV": null, "electron_affinity_eV": null}, "structure": {"cell": {"a": 13.169}, "sites": [["Ba", "8e", 0.1493, 0.1493, 0.1493], ["Ba", "24i", 0.0911, 0.3508, 0.8634], ["Ti", "2a", 0, 0, 0], ["Ti", "6c", 0.25, 0.5, 0], ["P", "8e", 0.3952, 0.3952, 0.3952], ["P", "24i", 0.1039, 0.3501, 0.6109]], "relaxed_in": "r²SCAN+rVV10", "starting_structure": "a measured one from the Crystallography Open Database", "slab": {"atoms": 144, "thickness_A": 26.3, "surface_cell": {"a": 13.17, "b": 13.17, "gamma": 90.0}}}, "ground_state": {"method": "r²SCAN+rVV10", "program": "dft", "energy_above_hull_meV_per_atom": 0, "magnetic_order": "none"}, "notes_on_the_results": {"notes": ["As cut, the slab has an electric field inside, from a polar cut or from charge that passes between its sides, and it wasn't relaxed. Another termination of this face needn't have one. Such a field tilts a slab's levels, and makes its energy depend on its thickness. So its figures are unreliable, and none is given as a value."], "on_the_method": {"known_error": "None applies, since it gives no value."}}, "run_times": {"this_property": ["The learned potential PET-OMat, first guess at the structure, which DFT may not use (72 atoms): 10 s on 4 vCPUs (AMD EPYC).", "The learned potential PET-OMat, screening and relaxations of candidate slabs, 6 runs: from 11 s (at most 128 atoms) to 4.9 min (at most 200 atoms, 4 faces) on 16 vCPUs, summing to 12 min.", "r²SCAN+rVV10 single point, 25 runs: from 18 s (72 atoms, 2×2×2 k-mesh) to 8.0 min (144 atoms, 25 k-points, cell with vacuum) on 16 vCPUs (AMD EPYC), summing to 75 min.", "r²SCAN+rVV10 single point, 3 runs (216 atoms, cell with vacuum): from 4.1 min (6 k-points) to 18 min (10 k-points) on 32 vCPUs, summing to 36 min.", "r²SCAN+rVV10 relaxation in a fixed cell, 5 runs (cell with vacuum): from 66 s (72 atoms, 4 k-points, 5 steps) to 4.5 min (144 atoms, 2 k-points, 6 steps) on 16 vCPUs (AMD EPYC), summing to 15 min.", "r²SCAN+rVV10 relaxation in a fixed cell, 3 runs (216 atoms, cell with vacuum): from 3.2 min (2 k-points, 5 steps) to 6.6 min (4 k-points, 7 steps) on 32 vCPUs (AMD EPYC), summing to 16 min.", "r²SCAN+rVV10 single point with band energies, 3 runs: from 16 s (72 atoms, 4 k-points, bands at 1 k-point) to 10 min (144 atoms, 9 k-points, bands at 14 k-points, cell with vacuum) on 16 vCPUs (AMD EPYC), summing to 11 min.", "r²SCAN+rVV10 single point with band energies, 3 runs (216 atoms, cell with vacuum): from 9.7 min (6 k-points, bands at 9 k-points) to 12 min (3 k-points, bands at 10 k-points) on 32 vCPUs (AMD EPYC), summing to 32 min.", "HSE06 single point (72 atoms, 4 k-points): 66 s on 32 vCPUs (AMD EPYC).", "HSE06 single point, 2 runs (cell with vacuum): 5.8 min (72 atoms, 4 k-points) and 9.1 min (144 atoms, 2 k-points) on 16 vCPUs (AMD EPYC).", "HSE06 single point, out of memory (144 atoms, 2 k-points, cell with vacuum): 13 s on 16 vCPUs (AMD EPYC).", "Together these used 80 vCPU-hours.", "These runs were for 6 cuts of its faces together."]}}